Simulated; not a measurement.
{"formula": "Ni15GaAl4", "space_group": "P4/mmm", "property": "relaxed structure and formation energy", "method": {"name": "r²SCAN", "program": "dft", "known_error": "On magnetic metals in our tests, it missed measured formation enthalpies by 0.08 eV per atom and volumes by 2% on average. Its competing phases and elements may have used any of our builds. Put on one zero, their energies agreed within 0.13 meV per atom in nine of ten, but about one magnetic run in fifty ended in another state."}, "notes": ["A learned potential took the relaxation's first steps, and DFT finished it. No distortion of lower symmetry was looked for, except any that an order of spins or orbitals brings, so the crystal may be unstable against one.", "The hull is built from a list of measured and predicted phases of these elements, in the same method. Most of those were relaxed by a learned potential and then loosely by DFT, which in a few left the potential's cell as it was.", "In our tests the cohesive energies of 22 transition metals missed by 0.4 eV per atom on average, and a compound carries its elements' errors in proportion.", "The states at the Fermi level are averaged over about 0.1 eV.", "A label such as Ni1 counts that element's sites, in the structure's order.", "The formation energy is relative to ferromagnetic fcc Ni, α-Ga and fcc Al.", "Our list of phases has no other structure of this formula, so none was compared.", "r²SCAN can give a metal moments that are too large, or that the real one lacks, and can choose the wrong order."], "structure": {"cell": {"a": 3.53, "c": 17.629}, "sites": [["Ni", "1a", 0, 0, 0], ["Ni", "2e", 0, 0.5, 0.5], ["Ni", "2g", 0, 0, 0.2003], ["Ni", "2g", 0, 0, 0.4002], ["Ni", "4i", 0, 0.5, 0.1006], ["Ni", "4i", 0, 0.5, 0.3003], ["Ga", "1c", 0.5, 0.5, 0], ["Al", "2h", 0.5, 0.5, 0.2004], ["Al", "2h", 0.5, 0.5, 0.4002]], "relaxed_in": "r²SCAN", "before_relaxation": {"source": "a calculated one from the Alexandria database", "space_group": "P4/mmm", "cell": {"a": 3.57, "c": 17.804}, "sites": [["Ni", "1a", 0, 0, 0], ["Ni", "2e", 0, 0.5, 0.5], ["Ni", "2g", 0, 0, 0.2001], ["Ni", "2g", 0, 0, 0.4001], ["Ni", "4i", 0, 0.5, 0.1005], ["Ni", "4i", 0, 0.5, 0.3], ["Ga", "1c", 0.5, 0.5, 0], ["Al", "2h", 0.5, 0.5, 0.2001], ["Al", "2h", 0.5, 0.5, 0.4001]]}}, "values": {"formation_energy_eV_per_atom": -0.395, "energy_above_hull_meV_per_atom": 0, "cohesive_energy_eV_per_atom": 4.75, "band_gap_eV": 0.0, "states_at_fermi_level_per_eV_per_atom": 0.51, "unenhanced_sommerfeld_coefficient_mJ_per_K2_per_mol_of_atoms": 1.2, "density_g_per_cm3": 8.0, "volume_Å3_per_atom": 10.99, "magnetic_order": "ferromagnetic", "kind_of_order_is_decided_in_this_method": true, "net_moment_μB_per_formula_unit": 4.54, "dimensions_of_bonding": 3, "is_polar": false, "nearest_neighbours_Å": {"Ni–Al": 2.49, "Ni–Ni": 2.49, "Ni–Ga": 2.5}, "neighbours": {"Ni1": "4 Ga at 2.50 Å and 8 Ni at 2.50 Å [cuboctahedron]", "Ni2, Ni3, Ni4 and Ni6": "4 Al at 2.49 to 2.50 Å and 8 Ni at 2.49 to 2.50 Å [cuboctahedron]", "Ni5": "8 Ni (2 at 2.49 and 6 at 2.50 Å), 2 Al at 2.49 Å and 2 Ga at 2.50 Å [cuboctahedron]", "Ga": "12 Ni at 2.50 Å [cuboctahedron]", "Al1 and Al2": "12 Ni at 2.49 to 2.50 Å [cuboctahedron]"}, "shortest_distances_of_other_pairs_Å": {"Al–Al": 3.52, "Ga–Ga": 3.53, "Ga–Al": 3.53}, "lowest_mixture_of_other_formulas": [{"formula": "Ni3Al", "space_group": "Pm-3m", "share_of_atoms": 0.6, "formation_energy_eV_per_atom": -0.424, "structure_is_from": "the Materials Project"}, {"formula": "Ni6GaAl", "space_group": "P4/mmm", "share_of_atoms": 0.4, "formation_energy_eV_per_atom": -0.352, "structure_is_from": "the Materials Project"}], "energy_above_that_mixture_meV_per_atom": 0}, "notes_on_the_results": {"notes": ["The relaxed crystal is itself among the listed phases, one from Alexandria."]}, "run_times": {"relaxation_and_ground_state": ["The learned potential PET-OMat, first guess at the structure, which DFT may not use (20 atoms): 9 s on 4 vCPUs (AMD EPYC).", "r²SCAN single point, 2 runs (20 atoms): 19 s (256 k-points, light settings) and 23 s (50 k-points, spin-polarised) on 4 vCPUs (Intel Xeon).", "r²SCAN single point, 46 runs (spin-polarised): from 8 s (20 atoms, 256 k-points, light settings) to 1.9 min (40 atoms, 128 k-points, light settings) on 16 vCPUs, summing to 27 min.", "r²SCAN relaxation, 2 runs (20 atoms, spin-polarised): 43 s (256 k-points, 6 steps) and 63 s (1,014 k-points, 4 steps) on 16 vCPUs.", "r²SCAN single point with band energies (20 atoms, 1,014 k-points, bands at 130 k-points, spin-polarised): 46 s on 16 vCPUs (AMD EPYC).", "Together these used 8.0 vCPU-hours."]}}